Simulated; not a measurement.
{"material": "amorphous Ta₀.₆Ti₀.₄O₂.₃ on InGaAs₂", "family": "amorphous insulators on silicon, germanium and other cubic channels", "design": {"channel": "InGaAs2", "host": "Ta", "guest": "Ti", "share": 0.4, "nitrogen": 0}, "what": "one cell of amorphous Ta₀.₆Ti₀.₄O₂.₃", "formula": "Ta18Ti12O69", "method": "Quenched from the melt with the learned potential PET-MAD, which also gave the vibrations, and relaxed with its cell in r²SCAN (our DFT code). The gap with vibrations is from one snapshot, so its difference from the gap at rest is noisy. A gap is at Γ. It passes over one filled level for every 20 anions, and up to as many empty ones that are spread over fewer than ten atoms. The optical permittivity is from r²SCAN in VASP.", "check_against_measurements": {"summary": "This method failed its check, against internal photoemission from one group on 12 channels and photoemission from seven groups on silicon. Between channels, a change in the insulator's conduction edge over the channel's valence edge was 0.68 eV off (root mean square), where 0.5 was allowed and predicting no change gives 0.70. A change of insulator was 0.69 eV off for electrons, against 0.64, and 0.87 for holes, against 0.92. Without silica, both were about twice as far off as predicting no change. Against internal photoemission, the conduction edges of insulators other than silica lay 0.5 eV too low on silicon, on average, and 0.5 eV too high on germanium. Barriers for holes were 0.7 eV too high on average, and Al₂O₃'s and HfO₂'s on silicon 0.9 to 2.3 eV too high. Nine of the alloy channels weren't compared, SiGe among them. The channel's gap, which the barrier for electrons subtracts, is unchecked, as are the density, the permittivity and the bonds.", "properties": {}}, "caveats": ["By our own rule, a cell is partly crystallised if its cations' strongest Bragg peak is over half a perfect crystal's. Glassy ones have 0.15 to 0.4 of it, and some lie between.", "The hybrid's gaps of these glasses can miss those of real films by about 2 eV either way. Silica's is 9.9 eV against a measured 8.9 (Afanas'ev and Stesmans, 2000)."], "quench_ps": 14.4, "partly_crystallised": false, "density_g_cm3": 5.398, "optical_permittivity_zz": 3.938, "gap_ev": {"r2scan": 3.696, "hse06": 4.888, "dielectric_dependent_pbe0": 5.695, "dielectric_dependent_pbe0_with_vibrations": 5.433}, "cations": {"Ta": {"anions_around": 5.444, "median_bond_angstrom": 1.949}, "Ti": {"anions_around": 5.0, "median_bond_angstrom": 1.874}}, "largest_force_left_ev_angstrom": 0.034, "structure_from_learned_potential": {"lattice_angstrom": [[11.477, 0.0, 0.0], [0.0, 11.477, 0.0], [0.0, 0.0, 11.477]], "sites_fractional": [["O", 0.2039, 0.2811, 0.8959], ["Ti", 0.8602, 0.7688, 0.8399], ["O", 0.1034, 0.4501, 0.748], ["O", 0.505, 0.0805, 0.9456], ["Ti", 0.289, 0.6311, 0.1757], ["O", 0.2387, 0.9229, 0.2653], ["O", 0.3843, 0.7457, 0.2033], ["Ti", 0.0633, 0.9643, 0.9753], ["O", 0.5605, 0.8569, 0.296], ["O", 0.3515, 0.4349, 0.787], ["Ta", 0.8278, 0.6335, 0.5125], ["O", 0.8958, 0.8672, 0.9586], ["O", 0.989, 0.3583, 0.9049], ["O", 0.4907, 0.0637, 0.2768], ["O", 0.0931, 0.9305, 0.5734], ["Ta", 0.3285, 0.7086, 0.87], ["Ta", 0.6531, 0.7117, 0.2695], ["Ta", 0.1126, 0.6323, 0.4117], ["O", 0.5486, 0.9625, 0.73], ["Ta", 0.4269, 0.0111, 0.818], ["O", 0.093, 0.9177, 0.8256], ["O", 0.0799, 0.2868, 0.1168], ["O", 0.4868, 0.7563, 0.6281], ["Ta", 0.0973, 0.2711, 0.7713], ["O", 0.1419, 0.7037, 0.2358], ["O", 0.8083, 0.2439, 0.0228], ["O", 0.279, 0.6396, 0.0098], ["O", 0.7576, 0.9876, 0.2535], ["O", 0.7133, 0.5676, 0.2113], ["O", 0.6079, 0.9542, 0.4961], ["O", 0.1381, 0.1221, 0.695], ["O", 0.4104, 0.961, 0.1039], ["Ta", 0.9336, 0.3395, 0.0643], ["O", 0.2612, 0.5645, 0.3444], ["O", 0.3753, 0.908, 0.4378], ["O", 0.904, 0.8492, 0.713], ["O", 0.2984, 0.1647, 0.1879], ["O", 0.7083, 0.7319, 0.831], ["O", 0.9107, 0.4979, 0.0924], ["O", 0.7617, 0.7362, 0.3794], ["Ti", 0.2111, 0.2142, 0.0621], ["Ta", 0.8572, 0.4913, 0.2585], ["Ta", 0.2568, 0.4868, 0.6551], ["O", 0.4361, 0.1914, 0.5446], ["O", 0.6596, 0.161, 0.4097], ["O", 0.2272, 0.0937, 0.4756], ["Ti", 0.6009, 0.6744, 0.7265], ["O", 0.373, 0.1678, 0.7742], ["Ta", 0.9362, 0.4846, 0.7824], ["Ti", 0.3856, 0.3034, 0.8655], ["O", 0.9415, 0.3061, 0.6946], ["O", 0.9729, 0.7024, 0.4807], ["O", 0.2603, 0.6397, 0.7376], ["O", 0.9766, 0.1256, 0.8333], ["O", 0.5302, 0.6292, 0.364], ["O", 0.8755, 0.0705, 0.6391], ["O", 0.7841, 0.433, 0.8283], ["Ti", 0.854, 0.1803, 0.7452], ["Ta", 0.4743, 0.9055, 0.5725], ["O", 0.5919, 0.5191, 0.7229], ["O", 0.3429, 0.876, 0.8673], ["O", 0.5428, 0.3299, 0.8778], ["Ta", 0.1917, 0.9311, 0.4334], ["O", 0.9769, 0.9903, 0.1215], ["O", 0.4791, 0.6755, 0.8544], ["O", 0.374, 0.2577, 0.0212], ["O", 0.6511, 0.3161, 0.6166], ["Ta", 0.8149, 0.9109, 0.1151], ["O", 0.1985, 0.7663, 0.4598], ["O", 0.1426, 0.5351, 0.5384], ["O", 0.3696, 0.4884, 0.5334], ["O", 0.8677, 0.3347, 0.2327], ["O", 0.9194, 0.789, 0.1904], ["O", 0.1374, 0.8508, 0.0494], ["Ti", 0.4017, 0.9017, 0.2498], ["O", 0.3453, 0.9922, 0.6529], ["Ta", 0.0101, 0.9803, 0.6977], ["O", 0.2219, 0.3084, 0.6455], ["Ti", 0.6789, 0.1612, 0.9809], ["O", 0.9447, 0.6297, 0.8534], ["O", 0.1723, 0.0789, 0.9983], ["O", 0.7335, 0.0197, 0.0134], ["O", 0.7088, 0.6919, 0.6052], ["O", 0.3976, 0.5083, 0.2002], ["Ti", 0.2823, 0.1498, 0.6076], ["Ta", 0.4459, 0.1238, 0.1184], ["Ti", 0.63, 0.0098, 0.3434], ["Ta", 0.567, 0.2628, 0.4888], ["O", 0.7926, 0.5048, 0.4193], ["Ta", 0.0673, 0.8538, 0.2039], ["O", 0.7004, 0.7914, 0.1278], ["O", 0.5932, 0.1986, 0.1131], ["O", 0.5125, 0.3715, 0.3786], ["O", 0.0024, 0.5406, 0.3173], ["O", 0.0469, 0.9291, 0.3517], ["Ta", 0.422, 0.5111, 0.3647], ["O", 0.8929, 0.5389, 0.6357], ["Ti", 0.6484, 0.3788, 0.77], ["O", 0.7114, 0.1963, 0.8156]]}, "structure_after_r2scan": {"lattice_angstrom": [[11.413, -0.113, 0.024], [-0.113, 11.544, 0.018], [0.024, 0.018, 11.526]], "sites_fractional": [["O", 0.1994, 0.2796, 0.8949], ["Ti", 0.8623, 0.7677, 0.841], ["O", 0.1037, 0.4494, 0.7475], ["O", 0.5025, 0.0798, 0.9444], ["Ti", 0.2905, 0.6301, 0.1772], ["O", 0.2416, 0.9204, 0.269], ["O", 0.3874, 0.7449, 0.2057], ["Ti", 0.0662, 0.958, 0.9791], ["O", 0.5632, 0.86, 0.2978], ["O", 0.3501, 0.4342, 0.787], ["Ta", 0.8266, 0.6308, 0.5113], ["O", 0.8976, 0.8648, 0.9618], ["O", 0.9869, 0.3633, 0.9052], ["O", 0.491, 0.0631, 0.2741], ["O", 0.0941, 0.9295, 0.5761], ["Ta", 0.3288, 0.707, 0.8711], ["Ta", 0.6507, 0.7123, 0.2711], ["Ta", 0.1131, 0.629, 0.4128], ["O", 0.5487, 0.9648, 0.7308], ["Ta", 0.424, 0.0107, 0.8162], ["O", 0.0899, 0.9229, 0.8265], ["O", 0.0775, 0.2851, 0.1155], ["O", 0.4896, 0.7588, 0.6288], ["Ta", 0.0952, 0.2715, 0.7696], ["O", 0.1423, 0.7033, 0.2382], ["O", 0.8104, 0.242, 0.0207], ["O", 0.2799, 0.6392, 0.0119], ["O", 0.76, 0.9899, 0.2521], ["O", 0.7105, 0.5706, 0.212], ["O", 0.6115, 0.9587, 0.4959], ["O", 0.1366, 0.1234, 0.6919], ["O", 0.4092, 0.9594, 0.1043], ["Ta", 0.9334, 0.3412, 0.0643], ["O", 0.2603, 0.5637, 0.3444], ["O", 0.3776, 0.9075, 0.4403], ["O", 0.9016, 0.8505, 0.7147], ["O", 0.2973, 0.1637, 0.186], ["O", 0.7099, 0.7295, 0.8326], ["O", 0.9126, 0.4999, 0.0929], ["O", 0.7599, 0.7354, 0.3803], ["Ti", 0.2094, 0.2125, 0.0614], ["Ta", 0.8545, 0.4931, 0.256], ["Ta", 0.2571, 0.487, 0.6561], ["O", 0.4383, 0.1959, 0.5457], ["O", 0.659, 0.165, 0.4065], ["O", 0.2301, 0.0916, 0.4756], ["Ti", 0.6016, 0.6755, 0.7263], ["O", 0.3696, 0.1669, 0.7741], ["Ta", 0.9363, 0.4853, 0.781], ["Ti", 0.3834, 0.3018, 0.8634], ["O", 0.9397, 0.3083, 0.6938], ["O", 0.9724, 0.7005, 0.4789], ["O", 0.2614, 0.6377, 0.7385], ["O", 0.9747, 0.1326, 0.8295], ["O", 0.5285, 0.6327, 0.3694], ["O", 0.8756, 0.0699, 0.6378], ["O", 0.7829, 0.4332, 0.8296], ["Ti", 0.8507, 0.1812, 0.7415], ["Ta", 0.4785, 0.9076, 0.5741], ["O", 0.5893, 0.5203, 0.7205], ["O", 0.3408, 0.8737, 0.865], ["O", 0.5415, 0.3289, 0.8718], ["Ta", 0.1943, 0.9279, 0.4366], ["O", 0.9815, 0.9873, 0.1244], ["O", 0.4799, 0.676, 0.8549], ["O", 0.3725, 0.2554, 0.0187], ["O", 0.6562, 0.3177, 0.6156], ["Ta", 0.816, 0.9107, 0.1157], ["O", 0.1985, 0.764, 0.4622], ["O", 0.1414, 0.5343, 0.54], ["O", 0.3697, 0.4911, 0.5338], ["O", 0.8597, 0.3377, 0.2303], ["O", 0.9181, 0.7877, 0.193], ["O", 0.1397, 0.847, 0.0523], ["Ti", 0.4044, 0.9013, 0.2512], ["O", 0.3472, 0.9937, 0.6513], ["Ta", 0.0088, 0.9826, 0.6969], ["O", 0.2216, 0.3089, 0.6434], ["Ti", 0.6805, 0.1567, 0.9793], ["O", 0.947, 0.6305, 0.85], ["O", 0.1748, 0.0769, 0.9975], ["O", 0.7354, 0.017, 0.0132], ["O", 0.7108, 0.6919, 0.6061], ["O", 0.3985, 0.5102, 0.202], ["Ti", 0.2827, 0.1504, 0.607], ["Ta", 0.4446, 0.1219, 0.1154], ["Ti", 0.6321, 0.0132, 0.3421], ["Ta", 0.5703, 0.2667, 0.4873], ["O", 0.7878, 0.5039, 0.4181], ["Ta", 0.0678, 0.8509, 0.2078], ["O", 0.6988, 0.7936, 0.129], ["O", 0.593, 0.1976, 0.1092], ["O", 0.5146, 0.376, 0.3799], ["O", 0.0015, 0.5369, 0.3187], ["O", 0.049, 0.9266, 0.3543], ["Ta", 0.4218, 0.512, 0.3668], ["O", 0.8898, 0.5368, 0.6348], ["Ti", 0.6471, 0.3827, 0.7663], ["O", 0.7098, 0.1916, 0.816]]}, "run_times": ["r²SCAN and HSE06 on the channel's crystal in our DFT code (8 atoms): 279 s on 16 vCPUs (AMD EPYC).", "melt, quench and vibrations of the glass with PET-MAD, 6 runs (99 atoms): 1,526 to 2,087 s each on 4 vCPUs (AMD EPYC).", "r²SCAN relaxation of the glass in our DFT code, 6 runs (99 atoms): 142 to 1,364 s each on 16 vCPUs (AMD EPYC, Intel Xeon).", "levels of the glass in our DFT code, once with HSE06 and twice with dielectric-dependent PBE0, 6 runs (99 atoms): 264 to 452 s each on 16 vCPUs (AMD EPYC, Intel Xeon).", "melt and quench of the insulator on the channel with PET-MAD, 10 runs (232 atoms): 545 to 1,376 s each on 16 vCPUs (AMD EPYC, Intel Xeon).", "r²SCAN relaxation of the stack in our DFT code, 10 runs (232 atoms): 295 to 600 s each on 16 vCPUs (AMD EPYC, Intel Xeon)."]}